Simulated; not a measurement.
{"property": "capture of carriers at a defect's level", "host": "wurtzite GaN", "formula": "GaN", "space_group": "P6_3mc", "defect": "an interstitial Rh", "symbol": "Rh_i", "level": "(+2/+1)", "series": ["Capture at the levels of Rh_i in wurtzite GaN", "Capture at the (+2/+1) level of Rh_i in wurtzite GaN, alone and with a neighbouring defect", "Capture at the (+2/+1) level of interstitials in wurtzite GaN", "Capture at the (+2/+1) level of interstitial Rh, in several hosts"], "method": "Every value is calculated by DFT, and not measured, in our plane-wave PAW DFT code. Each is under its method's name: the screened hybrid HSE06; DD-r²SCAN, which is r²SCAN with a share of 1/ε∞ = 0.184 of unscreened exact exchange; the middle-range hybrid HISS; or plain r²SCAN, whose gap is too narrow. The cell has 156 sites, on r²SCAN's lattice, with one mean-value k-point and smooth cutoffs centred on 480 eV (HSE06 and HISS) and 510 eV (DD-r²SCAN and r²SCAN). Each charge's start came from a search of many sites, shapes and spins in r²SCAN and HSE06. HSE06 relaxed those starts. To find two states that a downhill path joins, one charge's structure is then given the other charge and relaxed. Each method relaxed both states at those spins, and followed each along the line through the minima, with closed shells kept unpolarised. Lower electronic states were searched for at both minima's structures, and not at the other points. The points take a looser SCF tolerance than the default, which moved a test's energy by under 0.2 meV. Where the carrier leaves its orbital on the defect, the difference of the two curves is extended as a straight line. Levels have Kumagai and Oba's correction (Phys. Rev. B 89, 195205), and count from that method's own band edges. The ions beyond the cell are added, as a second vibration that a point charge displaces, to the relaxation energies, Huang–Rhys factors, light, barriers and cross-sections. Cross-sections follow Alkauskas, Yan and Van de Walle (Phys. Rev. B 90, 075202), on each method's anharmonic curves. All take HSE06's electron–phonon coupling with the bands within 26 meV of the edge, uncorrected for the cell's charge, and a point charge's Sommerfeld factor at HSE06's harmonic mean mass. That analysis is by our own code. There is no spin–orbit coupling, dispersion term, vibrational entropy or narrowing of the gap by vibrations.", "lab_check": {"result": "This kind missed most of the marks that were set before it was compared with measurements. Only its levels passed. The figures are HSE06's, mostly for Si, Ge and GaN, and no gate oxide or silicon nitride was checked.", "levels": "Passed in HSE06 and DD-r²SCAN, and missed in the other two. 55 of 57 were found, and missed by 0.13 eV on average (10% of the gap), and by up to 0.67. DD-r²SCAN's missed by 0.13, HISS's by 0.18 and r²SCAN's by 0.28. Differences within a host missed by 0.14 eV, which is 90% of their mean size, though those over 0.2 eV had the right sign in 93% of pairs. The only three in oxides (Ga₂O₃ and ZnO) were all about 0.4 eV too shallow (34 to 71% of their depth). HSE06's gaps of GaN and AlN are 8% too narrow, and the other hybrids' 5 to 16% too wide. Oxides' gaps may be further off.", "relaxation_energies": "Missed. 20 were too large by 0.17 eV on average (53% of the measured mean), as an offset and not a factor, and the other hybrids' were larger still. In GaN about 0.07 eV of that comes from how the measured ones are defined. Changes within a host were good to 28%, and those over 0.1 eV had the right sign in 96% of pairs. Ten phonon energies were 37% too low, largely as they leave out the ions beyond the cell.", "light": "Missed. All 16 energies were too low, by 0.45 eV on average (17%; DD-r²SCAN's missed by 12% and HISS's by 11%) and by up to 1.3 in ZnO, though changes over 0.2 eV within a host all had the right sign. Ten widths in GaN were within 11% on average, but their order was unreliable.", "cross_sections": "Missed badly. 30 of 44 got a value. The 16 that release under three times their relaxation energy were off by a median factor of 10, and by up to 10⁵. The other 14 were off by a median factor of about 6,000, and by up to 10¹⁰ or more, nearly all too low, as were all 7 at attractive centres.", "barriers": "Missed. The cross-sections' own had a value for only 11, which missed by 0.02 eV on average, or as much as their size. Of the 16 classical barriers on the curves, 8 were under 0.1 eV, and the rest were 0.12 to 2.3 eV. So a high barrier or a small cross-section here doesn't show that the real capture is slow."}, "known_error": "A random sample, of 69 levels of 25 defects, was repeated in HSE06 in a cell about twice as large, at one k-point. In gaps over 2 eV the levels moved by 0.3% of the gap on average, the relaxation energies by 1.5% of their mean and the barriers by 5% of theirs. In narrower gaps those were 1.3%, 7% and 27%, the last mostly in a few cases. Cross-sections typically moved under twofold, but at worst by over 10⁵ (in Ge). By the later, fuller set of those repeats, about one in nine distances between the minima, and one in seven Huang–Rhys factors, moved by 10% or more. Searching 26 crossings in all coordinates changed their barriers by about 20% of their mean, and lowered 5 by over 0.1 eV. In a small cell, VASP's HSE06 repeated 172 sums of the two relaxation energies to 0.3% of their mean in the wider gaps, and to 0.5% in the narrower. In one more it ended in another electronic state, and was 55% higher. A barrier that rests on an extended curve is rough. Searching 47 defects again, with three times the random moves, found a state that was over 0.1 eV lower at 5 of their 154 stable charges (3%), all in oxides.", "definitions": "Q is the mass-weighted distance along the straight line from the higher charge's minimum (x = 0) to the lower's (x = 1). A charge's relaxation energy is its energy at the other's structure above its own minimum. Its phonon energy is from the cell's curvature along Q about that minimum, and its Huang–Rhys factor counts the phonons in its relaxation. A barrier on the curves is the least classical energy at which the two states meet, with the carrier at its band's edge. Tunnelling or a crossing off the line can make a real activation energy far lower, and a repulsive centre's field adds to it. Marcus's is (released − λ)²/4λ, for the mean relaxation energy λ, where the two are within twofold. A capture is inverted if it releases more than the final charge's relaxation energy. Light's energies are vertical ones, between the level and that band's edge. They're given where they lie in the gap and both charges keep the carrier on the defect, and don't show that it glows. A width is at half height, for a Gaussian. It takes one vibration along the line for all those in the cell, and so is narrower than they would give wherever soft and stiff ones both take part. A cross-section is for direct capture by many phonons alone, into one final structure, and is the coefficient over √(3kT/m), with the density-of-states mass. It leaves out capture through excited or hydrogen-like states, other vibrations, Auger capture and light, so a real one can be far larger. The carrier is taken to be in its band, though many oxides trap holes by themselves. A host's atom between the sites, with an empty site beside it, has sometimes just swung aside by about 1 Å, with its bonds whole. A small v is a vacancy.", "band_gap_eV": {"HSE06": 3.21, "DD-r²SCAN": 3.69, "HISS": 4.06, "r²SCAN": 2.36}, "level_above_valence_band_eV": {"HSE06": 1.48, "DD-r²SCAN": 1.56, "HISS": 1.73, "r²SCAN": 0.97}, "distance_between_the_minima_u½Å": {"HSE06": 2.64, "DD-r²SCAN": 2.54, "HISS": 2.51, "r²SCAN": 2.67}, "longest_move_of_an_atom_Å": {"HSE06": 0.14, "DD-r²SCAN": 0.14, "HISS": 0.14, "r²SCAN": 0.14}, "part_of_each_relaxation_energy_from_ions_beyond_the_cell_eV": 0.14, "states": [{"charge": 2, "net_spin_μB": 1, "structure_in_HSE06": "One Rh lies between the sites, with 6 N at 2.15 to 2.41 Å and 6 Ga at 2.29 to 2.72 Å. Only an atom's twelve nearest neighbours are counted, and others may be as near as the last.", "relaxation_energy_eV": {"HSE06": 0.83, "DD-r²SCAN": 0.82, "HISS": 0.9, "r²SCAN": 0.73}, "phonon_energy_meV": {"HSE06": 30, "DD-r²SCAN": 31, "HISS": 33, "r²SCAN": 28}, "Huang_Rhys_factor": {"HSE06": 24.0, "DD-r²SCAN": 23.0, "HISS": 24.0, "r²SCAN": 22.0}}, {"charge": 1, "net_spin_μB": 2, "structure_in_HSE06": "One Rh lies between the sites, with 6 N at 2.22 to 2.42 Å and 6 Ga at 2.29 to 2.61 Å. Only an atom's twelve nearest neighbours are counted, and others may be as near as the last.", "relaxation_energy_eV": {"HSE06": 0.86, "DD-r²SCAN": 0.87, "HISS": 0.94, "r²SCAN": 0.77}, "phonon_energy_meV": {"HSE06": 29, "DD-r²SCAN": 30, "HISS": 32, "r²SCAN": 27}, "Huang_Rhys_factor": {"HSE06": 26.0, "DD-r²SCAN": 25.0, "HISS": 26.0, "r²SCAN": 25.0}}], "electron_capture": {"reaction": "Rh_i(+2) + e⁻ → Rh_i(+1)", "centre": "attractive", "energy_released_eV": {"HSE06": 1.73, "DD-r²SCAN": 2.13, "HISS": 2.33, "r²SCAN": 1.39}, "barrier_rests_on_an_extended_curve_in": "HSE06", "Marcus's_barrier_eV": {"HSE06": 0.23, "DD-r²SCAN": 0.49, "HISS": 0.54, "r²SCAN": 0.14}, "emitted_light_eV": {"HSE06": 0.87, "DD-r²SCAN": 1.26, "HISS": 1.38, "r²SCAN": 0.63}, "its_width_at_0_K_eV": {"HSE06": 0.43, "DD-r²SCAN": 0.44, "HISS": 0.47, "r²SCAN": 0.4}, "absorbed_light_that_frees_the_carrier_eV": {"HSE06": 2.56, "DD-r²SCAN": 2.95, "HISS": 3.23, "r²SCAN": 2.12}, "doubts_on_the_cross_section": "With the coupling at Rh_i(+2) instead, HSE06 gives 4.6e-18 cm². An attractive centre often captures much faster through its hydrogen-like states.", "direct_multiphonon_cross_section_at_300_K_cm²": {"HSE06": 1.1e-16, "DD-r²SCAN": 4.4e-19, "HISS": 1.4e-19, "r²SCAN": 1.4e-15}, "its_range_among_the_hybrids_in_decades": 2.9, "in_HSE06": {"coupling_eV_per_u½Å": 0.018, "coupling_taken_at": "Rh_i(+1)", "Sommerfeld_factor_at_300_K": 15.0, "coefficient_at_300_K_cm³_per_s": 3e-09, "cross_section_cm²": {"150 K": 5.6e-17, "450 K": 2.5e-16}, "its_activation_energy_near_300_K_eV": 0.04}}, "hole_capture": {"reaction": "Rh_i(+1) + h⁺ → Rh_i(+2)", "centre": "repulsive", "energy_released_eV": {"HSE06": 1.48, "DD-r²SCAN": 1.56, "HISS": 1.73, "r²SCAN": 0.97}, "barrier_rests_on_an_extended_curve_in": "HSE06, DD-r²SCAN, HISS and r²SCAN", "barrier_on_the_curves_eV": {"r²SCAN": 0.03}, "Marcus's_barrier_eV": {"HSE06": 0.12, "DD-r²SCAN": 0.15, "HISS": 0.18, "r²SCAN": 0.02}, "emitted_light_eV": {"HSE06": 0.66, "DD-r²SCAN": 0.74, "HISS": 0.83, "r²SCAN": 0.24}, "its_width_at_0_K_eV": {"HSE06": 0.38, "DD-r²SCAN": 0.38, "HISS": 0.4}, "absorbed_light_that_frees_the_carrier_eV": {"HSE06": 2.34, "DD-r²SCAN": 2.43, "HISS": 2.67, "r²SCAN": 1.74}, "direct_multiphonon_cross_section_at_300_K_cm²": {"HSE06": 3.8e-19, "DD-r²SCAN": 1.2e-19, "HISS": 5.4e-20, "r²SCAN": 1.4e-17}, "its_range_among_the_hybrids_in_decades": 0.8, "in_HSE06": {"coupling_eV_per_u½Å": 0.014, "coupling_taken_at": "Rh_i(+2)", "Sommerfeld_factor_at_300_K": 0.0056, "coefficient_at_300_K_cm³_per_s": 3.8e-12, "cross_section_cm²": {"150 K": 3e-20, "450 K": 1.8e-18}, "its_activation_energy_near_300_K_eV": 0.1}}, "agreement_between_methods": {"the_level_lies": {"in the gap's lower half": "HSE06, DD-r²SCAN, HISS and r²SCAN"}, "the_lower_barrier_on_the_curves_is": {"the hole's": "HSE06, DD-r²SCAN, HISS and r²SCAN"}, "the_electron's_capture_is": {"inverted": "HSE06, DD-r²SCAN, HISS and r²SCAN"}, "the_hole's_capture_is": {"inverted": "HSE06, DD-r²SCAN, HISS and r²SCAN"}, "range_of_λ_among_the_hybrids_as_percent_of_its_mean": 9}, "atoms_in_HSE06": {"orbital_that_takes_the_carrier": "By Löwdin's projections at x = 0.5 and one k-point, which can make like atoms differ, it has 51% on Rh1 (mostly d), 9% on N3 (mostly p), 8% on N4 (mostly p), 8% on N1 (mostly p) and 7% on N2 (mostly p), and 2% on the half of the atoms that is furthest from the defect.", "bonds_and_near_distances_that_change_most_Å_from_+2_to_+1": ["N3–Rh1 2.220 → 2.418", "N4–Rh1 2.228 → 2.425", "Ga6–Rh1 2.720 → 2.603", "Ga4–Rh1 2.691 → 2.599", "N2–Ga7 2.010 → 1.919", "Ga5–Rh1 2.698 → 2.607"], "columns": "atom | place at x = 0, in Å from the defect's middle | move to x = 1, in Å | moments at x = 0 and 1, in μB | Bader charges likewise", "nearest_atoms": ["Rh1 | 0.00 0.00 0.00 | -0.01 0.01 0.13 | 0.64 1.35 | 0.54 0.27", "N1 | -0.02 1.80 1.18 | 0.01 0.12 0.07 | 0.00 0.06 | -1.61 -1.64", "N2 | -1.58 -0.89 1.18 | -0.10 -0.06 0.07 | 0.00 0.06 | -1.61 -1.64", "N3 | -0.01 -1.78 -1.33 | 0.00 -0.09 -0.08 | 0.01 0.08 | -1.58 -1.62", "N4 | 1.54 0.90 -1.33 | 0.07 0.04 -0.07 | 0.01 0.08 | -1.59 -1.62", "N5 | 1.66 -0.96 1.24 | -0.01 0.01 0.01 | 0.10 0.06 | -1.63 -1.64", "Ga1 | 1.86 -1.07 -0.81 | -0.09 0.05 -0.07 | 0.00 0.01 | 1.64 1.63", "Ga2 | -0.09 2.11 -0.91 | 0.08 -0.04 0.04 | 0.00 0.01 | 1.65 1.63", "Ga3 | -1.87 -0.97 -0.91 | 0.07 -0.04 0.04 | 0.00 0.01 | 1.65 1.63", "N6 | -1.68 0.97 -1.43 | 0.04 -0.02 0.03 | 0.13 0.08 | -1.61 -1.62", "Ga4 | 0.02 -1.90 1.90 | -0.03 0.00 -0.01 | 0.00 0.00 | 1.68 1.67", "Ga5 | 1.66 0.94 1.91 | -0.02 0.03 -0.01 | 0.00 0.00 | 1.68 1.67", "Ga6 | -1.68 0.97 1.91 | 0.01 -0.01 -0.01 | 0.00 0.00 | 1.68 1.67", "Ga7 | -3.22 -1.84 1.83 | -0.03 -0.02 0.03 | 0.00 0.02 | 1.70 1.70"]}, "curves_in_HSE06": {"columns": "x | Q in u½Å | the cell's energy in eV above its own minimum, of Rh_i(+2) | of Rh_i(+1). Brackets mark a point that the curve leaves out, as one charge's electrons are changing their state there or before it, and a dash one that wasn't obtained.", "points": ["-1.67 | -4.41 | 2.625 | –", "-1.26 | -3.33 | 1.422 | –", "-0.86 | -2.26 | 0.619 | (2.419)", "-0.44 | -1.15 | 0.153 | 1.485", "0.00 | 0.00 | 0.000 | 0.714", "0.25 | 0.66 | 0.047 | 0.400", "0.50 | 1.32 | 0.182 | 0.177", "0.75 | 1.98 | 0.399 | 0.044", "1.00 | 2.64 | 0.684 | 0.000", "1.45 | 3.81 | (1.124) | 0.139", "1.93 | 5.08 | – | 0.599", "2.42 | 6.37 | – | 1.401", "2.93 | 7.72 | – | 2.601"]}, "host_crystal": {"primitive_cell_Å": ["3.1839 0.0000 0.0000", "-1.5920 2.7574 0.0000", "0.0000 0.0000 5.1846"], "supercell_matrix": [[3, -1, 1], [-2, -3, 2], [1, -2, -2]], "nearest_image_Å": 12.6, "means_over_directions_in_r²SCAN": {"optical_permittivity": 5.43, "static_permittivity": 9.95, "mean_longitudinal_optical_phonon_meV": 91}, "masses_of_one_band_and_valley_in_HSE06": {"electron": {"density_of_states": 0.2, "harmonic_mean": 0.2}, "hole": {"density_of_states": 1.4, "harmonic_mean": 0.51}}}, "run_times": ["HSE06 relaxation and search for lower electronic states in our DFT code, 3 runs (157 atoms): 22 to 29 s each on one H100.", "HSE06 in our DFT code: both charges' relaxations, the points of both curves, and the searches for lower electronic states (157 atoms): 297 s on one H100.", "HSE06 relaxation of the perfect supercell, and band edges in the primitive cell, in our DFT code (156 atoms): 19 s on one H200.", "HSE06 electron–phonon couplings with the band edges in our DFT code (157 atoms): 161 s on one H100.", "DD-r²SCAN in our DFT code: both charges' relaxations, the points of both curves, and the searches for lower electronic states (157 atoms): 269 s on one H100.", "DD-r²SCAN relaxation of the perfect supercell, and band edges in the primitive cell, in our DFT code (156 atoms): 17 s on one H200.", "HISS in our DFT code: both charges' relaxations, the points of both curves, and the searches for lower electronic states (157 atoms): 359 s on one H100.", "HISS relaxation of the perfect supercell, and band edges in the primitive cell, in our DFT code (156 atoms): 28 s on one H200.", "r²SCAN in our DFT code: both charges' relaxations, the points of both curves, and the searches for lower electronic states (157 atoms): 1,159 s on 32 vCPUs (AMD EPYC 9755).", "r²SCAN relaxation of the perfect supercell, and band edges in the primitive cell, in our DFT code (156 atoms): 12 s on one H200."]}